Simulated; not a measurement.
{"formula": "CdZn4Se4S", "space_group": "Imm2", "property": "lattice thermal conductivity", "of": {"temperature_K": 300}, "method": {"name": "the phonons' Boltzmann equation with three-phonon, four-phonon and isotope scattering, and wave-like tunnelling between branches, on forces from r²SCAN", "program": "The DFT code, phono3py 4.13 and FourPhonon 1.3, with our own scripts for the force constants", "known_error": "In our test of r²SCAN near 300 K on 44 crystals that are bonded in three dimensions, it lay typically 13% above single crystals' measured values and 50% above polycrystals', and one in ten was off by a factor of 2."}, "notes": ["Cd and Zn are ordered here on sites with like surroundings, over which a real sample may mix them at random. The conductivity is the ordered model's. Scattering by disorder is left out, so the disordered alloy's may be several times lower, above all where it mixes unlike masses.", "The conductivity is a mean over directions, for the perfect lattice as it is at 0 K, whether or not that survives to this temperature.", "The force constants were fitted to the forces in 142 randomly displaced supercells, with Born charges found by perturbation theory with r²SCAN.", "The strongest bonds set the cubic forces' share, which says little of a loosely held atom.", "The carriers' medians are weighted by the heat that each mode carries, and that of the free path needn't be the product of the other two. These medians follow whichever modes still carry the heat, so more scattering can raise them.", "Branches are counted from the lowest at each wavevector.", "The phonons' mesh has 990 wavevectors, and a listed mode's share of the heat is that of all its equivalent wavevectors together. The modes nearest Γ also stand for the longer waves that the mesh misses, so their shares, and those of the lowest frequencies, depend on the mesh. The four-phonon rates are sampled at random, so the lifetime and share of a mode that is scattered mostly that way can be far off.", "Tunnelling between branches is in the conductivity, and is left out of the shares of the heat and of the medians.", "The grains' walls are taken to scatter every phonon. The values by axis within one grain have the bulk crystal's tunnelling.", "An element's sites are numbered in the order in which the structure lists them.", "Wavevectors q are in the reciprocal axes of the conventional cell. After ≡ comes the shortest equivalent one.", "The remaining notes are on the crystal's structure and ground state.", "The gap in r²SCAN is typically 20 to 30% too narrow, by our tests."], "values": {"conductivity_W_per_m_K": 9.6, "conductivity_by_axis_W_per_m_K": {"a": 11, "b": 8.2, "c": 9.3}, "isotopically_pure_conductivity_W_per_m_K": 9.9, "conductivity_in_100_nm_grains_W_per_m_K": 4.2, "conductivity_by_axis_within_one_100_nm_grain_W_per_m_K": {"a": 5.3, "b": 3.1, "c": 4.0}, "frequency_below_which_heat_is_carried_in_100_nm_grains_cm-1": {"50%": 53, "90%": 116}, "percent_of_heat_by_the_lowest_three_branches_in_100_nm_grains": 49, "lattice_thermal_diffusivity_mm2_per_s": 5.7, "isochoric_heat_capacity_MJ_per_m3_K": 1.69, "heat_carriers": {"median_free_path_nm": 200, "median_speed_km_per_s": 2.3, "median_lifetime_ps": 79, "percent_of_heat_capacity_that_carries_half_the_heat": 0.6}, "frequency_below_which_heat_is_carried_cm-1": {"50%": 36, "90%": 89}, "percent_of_heat_by_frequency_cm-1": {"0 to 20": 16, "20 to 40": 42, "40 to 60": 20, "60 to 80": 9, "80 to 100": 5, "100 to 120": 3, "over 120": 4}, "percent_of_heat_by_branch": {"1": 26, "2": 22, "3": 25, "4": 5, "5": 2, "6": 2, "7 to 30": 18}, "modes_that_carry_the_most_heat": [{"branch": 3, "at": "q = (0, 1/3, 0)", "equivalent_wavevectors": 2, "frequency_cm-1": 24, "speed_km_per_s": 4.3, "lifetime_ps": 270, "percent_of_heat": 3.6}, {"branch": 3, "at": "q = (1/15, 0, 0)", "equivalent_wavevectors": 2, "frequency_cm-1": 25, "speed_km_per_s": 4.4, "lifetime_ps": 250, "percent_of_heat": 3.5}, {"branch": 3, "at": "q = (1/15, 1/3, 0)", "equivalent_wavevectors": 4, "frequency_cm-1": 32, "speed_km_per_s": 4.0, "lifetime_ps": 170, "percent_of_heat": 3.4}, {"branch": 3, "at": "q = (1/15, 1/3, 1/11)", "equivalent_wavevectors": 8, "frequency_cm-1": 41, "speed_km_per_s": 4.0, "lifetime_ps": 84, "percent_of_heat": 3.0}, {"branch": 3, "at": "q = (0, 0, 1/11)", "equivalent_wavevectors": 2, "frequency_cm-1": 22, "speed_km_per_s": 4.1, "lifetime_ps": 230, "percent_of_heat": 2.6}, {"branch": 3, "at": "q = (1/15, 0, 1/11)", "equivalent_wavevectors": 4, "frequency_cm-1": 36, "speed_km_per_s": 4.5, "lifetime_ps": 81, "percent_of_heat": 2.0}, {"branch": 3, "at": "q = (0, 1/3, 1/11)", "equivalent_wavevectors": 4, "frequency_cm-1": 36, "speed_km_per_s": 4.6, "lifetime_ps": 79, "percent_of_heat": 2.0}, {"branch": 2, "at": "q = (1/15, 1/3, 0)", "equivalent_wavevectors": 4, "frequency_cm-1": 20, "speed_km_per_s": 2.4, "lifetime_ps": 270, "percent_of_heat": 1.9}], "heat_capacity_weighted_anharmonic_linewidth_percent_of_frequency": 1.2, "cubic_forces_at_classical_thermal_displacements_percent_of_harmonic": 22, "four_phonon_percent_of_heat_carrying_phonons_scattering": 16, "tunnelling_percent_of_conductivity": 2}, "structure": {"cell": {"a": 4.03, "b": 20.11, "c": 5.722}, "sites": [["Cd", "2a", 0, 0, 0], ["Zn", "4d", 0, 0.203, 0.0213], ["Zn", "4d", 0, 0.4007, 0.0198], ["Se", "4d", 0, 0.105, 0.2758], ["Se", "4d", 0, 0.3016, 0.2743], ["S", "2b", 0, 0.5, 0.2309]], "relaxed_in": "r²SCAN", "starting_structure": "a calculated one from the Materials Project"}, "ground_state": {"method": "r²SCAN", "program": "dft", "energy_above_hull_meV_per_atom": 13, "magnetic_order": "none"}, "notes_on_the_results": {"notes": ["The conductivity would be 21% higher without four-phonon scattering, and 1% lower in the relaxation-time approximation.", "Our own correction for the longest sound waves, which phono3py's mesh samples poorly, gives 14% of the conductivity.", "Tunnelling isn't calculated again for the mean values without four-phonon scattering, with one isotope of each element and in grains, but is held at 0.18 W/(m K).", "By the fitted force constants, the lowest optical mode at Γ is 49 cm⁻¹, moving the atoms mostly along a, with 55% of its kinetic energy on Cd, 18% on Zn (18% on Zn1) and 18% on Se (18% on Se2); and the lowest mode of the waves that double the cell, at the zone-boundary point q = (0, 0, 1) ≡ (0, 1, 0), is 27 cm⁻¹, moving the atoms mostly along a, with 54% of its kinetic energy on Se (36% on Se2 and 17% on Se1) and 46% on Zn (32% on Zn1 and 14% on Zn2). Under 40 cm⁻¹ the fit can be off by tens of cm⁻¹, and can hide a weak instability.", "A separate calculation of its harmonic spectrum, by frozen waves, found no imaginary mode at its own wavevectors."]}, "run_times": {"this_property": ["Drawing of randomly displaced supercells: 1 s on 4 vCPUs (Intel Xeon).", "r²SCAN single point, 108 runs: from 9 s (40 atoms, 8 k-points) to 46 s (50 atoms, 24 k-points) on 16 vCPUs, summing to 32 min.", "r²SCAN single point, 38 runs: from 18 s (30 atoms, 8 k-points) to 46 s (30 atoms, 12 k-points) on 4 vCPUs (AMD EPYC), summing to 20 min.", "r²SCAN DFPT permittivity and Born charges with their ground state (10 atoms, 60 k-points, 405-point k-mesh for the density and further k-points of its own for the field's response): 77 s on 16 vCPUs (AMD EPYC).", "phono3py and FourPhonon, phonon Boltzmann transport with three-phonon scattering and randomly sampled four-phonon processes, after a fit of force constants to given forces (10 atoms, 990 three-phonon q-points): 4.5 min on 16 vCPUs (AMD EPYC).", "Together these used 11 vCPU-hours."]}}